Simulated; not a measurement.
{"step": "H2O* + F* → HF* + OH*", "covered_by": "F*, 12 in the cell, or 10.7 a nm²", "face": "Mo(110)", "about": "Part of a network of reactions for the thermal atomic layer deposition of Mo on itself. The slab was cut from the crystal at rev-vdW-DF2's lattice (a = 3.149 Å), and is 6.7 Å thick, with its lowest 50% of atoms held. In rev-vdW-DF2's tests of this slab with Cl, CO and an adatom, a finer k-mesh than the energies' moved an energy of adsorption by up to 0.03 eV (1.5%), a wider cell (where the site was the same) by 0.02 eV (0.8%), and more held layers by 0.02 eV (0.9%), where the percentages are of those energies' mean size. ", "method": "Plane-wave PAW DFT in our DFT code. rev-vdW-DF2 made the structures and vibrations, from starts that learned potentials proposed, and r²SCAN+rVV10, optB88-vdW and RPBE are single points on those structures. optB88-vdW is close kin to rev-vdW-DF2, so their agreement shows little. RPBE has no dispersion, so it binds large fragments too weakly, to the slab and to each other. A star marks what is adsorbed. Energies are electronic, with no zero-point energy unless they say so. PET-MAD ran with D3 dispersion. The slab is Mo64, with its lowest 32 atoms held, in a cell of 1.12 nm² by 22.5 Å, with a dipole correction. Its k-mesh is 2×2 shifted for structures and 3×3 for energies, which are extrapolated from a Gaussian smearing of 0.2 eV. Each energy had a search for lower electronic states. rev-vdW-DF2's also tested for a magnet, and the other methods have spin only where it found one. In a bond or a structure the slab's atoms are marked (s) and the layer's (l), and z is from the slab's highest atom under the layer alone. Atoms count as bonded within 1.22 times the sum of their covalent radii plus 0.1 Å, and hollows of different stacking aren't told apart. Wavenumbers are with the slab held still, so by the reduced mass the stretch of a bond to one of its atoms is too low, by up to about half where that atom is much the lighter. The layer is held still too, so the stretch of a heavy atom's bond to one of its light atoms can be several times too low. The layer's copies are spectators, and whatever the equation names is added to them. Every structure has that same count, which stay whole on the slab but are arranged anew, and its energy is taken against the layer alone, as its own search arranged it, which needn't be the lowest way. What is added can squeeze the spectators into the rest of a small cell, which can cost more than on a wide face at this coverage. Only a metal atom that is added, bare or in a complex, may bond to spectators, and not if one of its ligands is their like. Any other bond to one counts as another species, and so as another step. Whether such a layer would form, or last at a process's temperature, isn't tested here. Each reactant and product is at its lowest found, in a cell of its own with the whole layer.", "the_layer_alone_in_rev-vdW-DF2": {"copies_by_their_bonds": {"F to 3 Mo": 8, "F to 2 Mo": 4}}, "search": "The learned potential PET-MAD began 18 scans and 40 guesses with the bonds half made, tried tops in 96 further arrangements of the spectators, and refined the lowest. DFT tried 3 of its lowest paths, and a lower one may exist. Moves between sites, of the spectators too, are taken to be faster than the step.", "known_errors": ["Against 15 barriers of small molecules on Ru, Rh, Ir and NiAl, derived from measurements (three are those of functionals that match molecular beams, one of them RPBE), the mean absolute error was 0.41 eV (46% of the mean size) in rev-vdW-DF2, 0.50 (55%) in r²SCAN+rVV10, 0.35 (39%) in optB88-vdW and 0.16 (18%) in RPBE. On average rev-vdW-DF2 put the 7 from the gas 0.56 eV (77%) too low, the 5 splittings on the surface 0.29 eV (31%) too low and the 3 recombinations 0.28 eV (22%) too high. In rev-vdW-DF2, 29 differences between them of over 0.2 eV (0.87 on average) were 58% off, and 86% had the right sign. So rev-vdW-DF2 missed our pass mark (0.2 eV and 25%, with differences under 50% off and 85% right in sign). RPBE met it. Trends between faces are barely tested. No measured case had a halogen, a precursor or a large ligand, or was on Mo or a silicide.", "That check is of clean faces. Among spectators only two values were checked, water's binding among O on Ru and CO's barrier to burning among O on Rh (with 0.44 of a layer, against the measured 0.5), and the mean absolute error was 0.18 eV (20% of the mean size) in rev-vdW-DF2, 0.33 (37%) in r²SCAN+rVV10, 0.18 (21%) in optB88-vdW and 0.27 (30%) in RPBE. These are too few for a pass.", "A lower arrangement may exist. A fragment that is no step's reactant has seldom had such a start.", "Of 161 random states and tops on covered faces, a search twice as long from another seed found one lower by over 0.1 eV for 29 (18%), by 1.12 eV at most, and only a higher one for 25. It found one for 1 of the 2 that had none.", "In 14 random cases with no spin in the narrower cells, VASP's r²SCAN+rVV10 gave the saddles' heights over their two ends within 0.008 eV of this program's on average (1.0% of their mean size), and 0.04 eV at worst."], "outcome": "The top is a saddle that was converged on DFT's forces, with a negative curvature along its mode. DFT relaxations from its two sides gave the structures before and after it. Those could stop at 0.05 eV/Å, so either may be a shelf and no true minimum.", "top_above_the_reactants_eV": {"covered": {"rev-vdW-DF2": 0.75, "r²SCAN+rVV10": 0.86, "optB88-vdW": 0.77, "RPBE": 0.56, "range": "0.30 eV, 41% of their mean size (0.11 eV without RPBE)"}, "clean": {"rev-vdW-DF2": 0.48, "r²SCAN+rVV10": 0.57, "optB88-vdW": 0.51, "RPBE": 0.48}}, "top_above_the_products_eV": {"covered": {"rev-vdW-DF2": 0.53, "r²SCAN+rVV10": 0.66, "optB88-vdW": 0.5, "RPBE": 0.27, "range": "0.39 eV, 80% of their mean size (0.16 eV without RPBE)"}, "clean": {"rev-vdW-DF2": 0.24, "r²SCAN+rVV10": 0.27, "optB88-vdW": 0.23, "RPBE": 0.19}}, "reaction_energy_eV": {"covered": {"rev-vdW-DF2": 0.23, "r²SCAN+rVV10": 0.2, "optB88-vdW": 0.27, "RPBE": 0.29, "range": "0.09 eV, 36% of their mean size (0.07 eV without RPBE)", "signs": "agree"}, "clean": {"rev-vdW-DF2": 0.24, "r²SCAN+rVV10": 0.3, "optB88-vdW": 0.28, "RPBE": 0.29}}, "rise_of_the_top_from_the_clean_face_eV": {"rev-vdW-DF2": 0.18, "r²SCAN+rVV10": 0.18, "optB88-vdW": 0.17, "signs": "agree"}, "rates": {"about": "By transition-state theory, at kT/h over the highest in free energy of the top and the two sides, with no tunnelling, diffusion or count of equivalent paths. Where two fragments meet, a constant is per site, and is to be multiplied by both coverages. The adsorbate's atoms vibrate harmonically on a rigid slab, with imaginary modes and those under 50 cm⁻¹ raised to that, which understates the entropy of what is loosely bound. They leave out the layer's own vibrations and the entropy of its arrangements.", "°C": [200, 300, 400], "forward": {"rev-vdW-DF2_zero_point_change_to_the_top_eV": -0.1, "rev-vdW-DF2_prefactor_over_the_top_at_300_°C_per_s": "1.5e+14", "log10_rate_constant_per_s": {"rev-vdW-DF2": [7.1, 8.4, 9.4], "r²SCAN+rVV10": [5.9, 7.5, 8.6], "optB88-vdW": [6.9, 8.3, 9.2], "RPBE": [9.2, 10.1, 10.8], "range": [3.3, 2.6, 2.2], "range_without_RPBE": [1.2, 0.9, 0.8]}}, "backward": {"rev-vdW-DF2_zero_point_change_to_the_top_eV": -0.05, "rev-vdW-DF2_prefactor_over_the_top_at_300_°C_per_s": "1.8e+14", "log10_rate_constant_per_s": {"rev-vdW-DF2": [9.0, 10.0, 10.8], "r²SCAN+rVV10": [7.6, 8.9, 9.8], "optB88-vdW": [9.3, 10.3, 11.0], "RPBE": [11.8, 12.3, 12.7], "range": [4.2, 3.4, 2.9], "range_without_RPBE": [1.7, 1.4, 1.2]}}}, "in_rev-vdW-DF2": {"apart": {"H2O*": "O to 1 Mo", "F*": "F to 3 Mo", "HF*": "F to 1 Mo", "OH*": "O to 3 Mo"}, "along_the_path": {"before": {"eV_against_the_top_on_the_structures_mesh": -0.49, "parting_O1–H3_Å": 0.99, "forming_H3–F4_Å": 1.72, "bonded": "O to 2 Mo; F to 2 Mo"}, "top": {"eV_against_the_top_on_the_structures_mesh": 0.0, "parting_O1–H3_Å": 2.68, "forming_H3–F4_Å": 0.94, "bonded": "O to 2 Mo"}, "after": {"eV_against_the_top_on_the_structures_mesh": -0.3, "parting_O1–H3_Å": 2.84, "forming_H3–F4_Å": 0.95, "bonded": "O to 3 Mo"}}, "at_the_top": {"bonds_to_the_slab_Å": {"O1–Mo(s)": [2.08, 2.13]}, "own_bonds_Å": {"O1–H2": 0.98, "H3–F4": 0.94}, "bader_charge_e": -0.56, "bader_charges_e": {"O1": -1.15, "H2": 0.59, "H3": 0.7, "F4": -0.71}, "work_function_eV": {"the_layer_alone": 5.59, "with_it": 5.62}, "wavenumbers_cm-1": "78i 61 84 109 188 306 417 462 562 696 3603 3809", "to_the_nearest_spectators_Å": ["H3–F(l) 2.08", "H2–F(l) 2.55", "H2–F(l) 2.56"], "structure_Å": "O1 0.00 0.00 1.52; H2 0.63 0.27 2.21; H3 -2.10 -0.99 2.85; F4 -2.68 -0.25 2.92; Mo(s) 0.30 -1.54 0.07; Mo(s) -0.73 1.08 -0.11; F(l) -1.59 -2.37 1.39; F(l) 1.71 2.50 1.58; F(l) 3.03 0.12 1.34"}}, "notes_on_the_results": {"doubts": ["In rev-vdW-DF2 1 of 5 starts of HF* didn't stay as they were. The lowest of those bonded to a spectator, or changed or pushed off one, 0.10 eV above the given state."]}, "run_times": ["a search for a fragment's layers with the learned potential PET-MAD (90 atoms): 5,253 s on 16 vCPUs (AMD EPYC).", "anneals by molecular dynamics, and relaxations with a learned potential, and not DFT (76 atoms): 202 s on one shared H100.", "relaxations with a learned potential, and not DFT (76 atoms): 2 s on one shared H100.", "rev-vdW-DF2 relaxation of a slab in our DFT code, 5 runs (76 atoms): 44 to 240 s each on 16 vCPUs (AMD EPYC, Intel Xeon).", "rev-vdW-DF2 single point on a slab in our DFT code, with a search for lower electronic states, 3 runs (76 to 80 atoms): 23 to 352 s each on 16 vCPUs (AMD EPYC).", "a search for a fragment's poses with the learned potential PET-MAD (67 atoms): 46 s on 16 vCPUs (AMD EPYC).", "a search for a step's saddles with the learned potential PET-MAD, 2 runs (68 to 80 atoms): 911 to 1,593 s each on 16 vCPUs (AMD EPYC, Intel Xeon).", "a search for a fragment's poses among spectators with the learned potential PET-MAD (79 atoms): 393 s on 16 vCPUs (AMD EPYC).", "rev-vdW-DF2 search for a saddle and its ends in our DFT code, with the learned potential PET-MAD choosing the steps (80 atoms): 7,163 s on 16 vCPUs (Intel Xeon).", "r²SCAN+rVV10 single point on a slab in our DFT code, with a search for lower electronic states, 2 runs (76 to 80 atoms): 183 to 204 s each on 16 vCPUs (Intel Xeon).", "optB88-vdW single point on a slab in our DFT code, with a search for lower electronic states, 2 runs (76 to 80 atoms): 45 to 87 s each on 16 vCPUs (AMD EPYC, Intel Xeon).", "RPBE single point on a slab in our DFT code, with a search for lower electronic states, 2 runs (76 to 80 atoms): 31 to 54 s each on 16 vCPUs (AMD EPYC).", "rev-vdW-DF2 force constants of an adsorbate by finite differences in our DFT code (80 atoms): 874 s on 16 vCPUs (Intel Xeon)."]}